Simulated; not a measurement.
{"formula": "Kr", "space_group": "Fm-3m", "property": "band gap", "method": {"name": "HSE06, without phonons or spin–orbit coupling, but for the values that name the coupling", "program": "dft", "known_error": "In our tests on crystals of molecules or rare-gas atoms, HSE06's gap was 2 to 4.6 eV narrower than our G₀W₀'s and 3.8 narrower than one measured band gap, though 0.3 above one edge of absorption."}, "notes": ["The change that spin–orbit coupling makes to the gap is from HSE06 made self-consistent with it."], "values": {"band_gap_eV": 8.69, "gap_type": "direct", "valence_top_at": "Γ", "conduction_bottom_at": "Γ", "least_direct_gap_eV": 8.69, "band_gap_with_spin_orbit_eV": 8.44, "least_direct_gap_with_spin_orbit_eV": 8.44}, "measured": ["The measured band gap is 11.59 eV, at an unstated temperature, taken here to be of the form with space group Fm-3m (quoted by Jana and Śmiga, arXiv:2611.38481, 2026).", "A measured gap includes the effects of vibrations and of spin–orbit coupling, which usually narrow it, and an optical one is lower again by the exciton's binding. Where the gap is indirect, a value that isn't said to be direct or indirect may be the lowest direct gap.", "Measured: band gap 11.7 eV (solid, 20 K, optical absorption).", "Measured: band gap 11.7 eV (solid).", "Measured: band gap 11.6 eV (solid, single crystal)."], "structure": {"cell": {"a": 5.577}, "sites": [["Kr", "4a", 0, 0, 0]], "relaxed_in": "r²SCAN+rVV10", "starting_structure": "a measured one from the Crystallography Open Database"}, "ground_state": {"method": "r²SCAN+rVV10", "program": "dft", "energy_above_hull_meV_per_atom": 0, "band_gap_eV": 7.95, "magnetic_order": "none"}, "notes_on_the_results": {"notes": ["The remaining notes are on the crystal's structure and ground state.", "Its volume ends 7% smaller than in the measured structure from which it began. The calculation leaves out thermal and zero-point expansion."]}, "run_times": {"this_property": ["HSE06 single point with band energies (1 atom, 5×5×5 k-mesh, bands at 1 k-point): 5 s on 16 vCPUs (AMD EPYC).", "r²SCAN+SOC single point with band energies (1 atom, 5×5×5 k-mesh, with a search for the band edges over many further k-points): 4 s on 4 vCPUs (AMD EPYC).", "HSE06+SOC single point (1 atom, 5×5×5 k-mesh): 4 s on 16 vCPUs (AMD EPYC).", "r²SCAN single point, 2 runs (1 atom): 4 s (6×6×6 k-mesh) and 4 s (1,024 k-points) on 4 vCPUs (AMD EPYC).", "r²SCAN single point with band energies, 2 runs (1 atom, 6×6×6 k-mesh): 3 s (bands at 2 k-points) and 4 s (bands at 68 k-points) on 4 vCPUs (AMD EPYC).", "Together these used 3.7 vCPU-minutes."]}}